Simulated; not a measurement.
{"formula": "AlAs", "space_group": "F-43m", "property": "a dopant's or impurity's charge states, levels and formation energy", "of": {"defect": "O on As's site"}, "series": ["Guests on As's site in AlAs (F-43m)", "O on As's site in different crystals"], "results": {"r²SCAN": {"method": {"name": "r²SCAN supercell at one k-point, searched from several starting structures in PBEsol, corrected for its size, and set against HSE06's band edges, with the energies of the states that are stable or nearly so from a larger supercell of 128 atoms", "program": "VASP 6.6.1 for the supercells and the alignment of the band edges, and our DFT code for the host's permittivities, gap in HSE06 and competing phases, with our own scripts for the search, the relaxations and the size correction", "known_error": "As it's run here, 16 levels of single donors were 0.12 eV from measured ones on average, or 39% of their mean depth. It gave no value for 4 more, which may be the harder ones. The tests of the method as it's run here weren't blind: the calculation, and our rules for which values count, were refined after results on those cases had been seen, though nothing was fitted to them. With earlier builds and no larger supercell, a blind test missed our pass mark on 20 donors, whose depths were 0.15 eV from measured ones on average (75% of the mean depth). Formation energies were checked only for 8 interstitial 3d metals in Si, and were 0.43 eV (16%) from measured ones on average, and mostly too low.", "formation_energies": "They are VASP's, all raised by 0.09 eV, which is our DFT code's difference from it on single points at a charge of +1, each with its own elements. That is because VASP's PAW files here are lighter."}, "values": {"host_band_gap_in_HSE06_eV": 2.09, "stable_charges": null, "transition_levels": [{"charges": "+1/0", "above_valence_band_eV": null, "below_conduction_band_eV": null}, {"charges": "0/-1", "above_valence_band_eV": null, "below_conduction_band_eV": null}], "formation_energy_with_fermi_level_at_valence_band_top_eV": {"+1": 1.8, "0": null, "-1": 4.65}, "formation_energy_with_fermi_level_in_mid_gap_eV": null, "growth_for_these_energies": {"favours_the_defect": "most", "chemical_potentials_from_elements_at_0_K_eV": {"O": -5.51, "As": -1.25}, "in_equilibrium_with": ["elemental Al", "solid Al₂O₃ from the Materials Project"]}, "unpaired_electrons": {"+1": 0, "0": 1, "-1": 0}}, "bader_charges": {"method": "Bader's partition of r²SCAN's density in our DFT code, on VASP's structures and spins, in units of e. They are usually much smaller than formal charges.", "by_the_cell's_charge": {"+1": {"guest": -1.77, "atom_that_it_replaces": -2.11, "nearest_neighbours": [{"element": "Al", "count": 3, "mean_charge": 2.18, "in_the_perfect_crystal": 2.11}]}, "−1": {"guest": -1.82, "atom_that_it_replaces": -2.11, "nearest_neighbours": [{"element": "Al", "count": 3, "mean_charge": 2.02, "in_the_perfect_crystal": 2.11}]}}}, "second_code": {"method": "Our DFT code repeated the stable states in r²SCAN as single points on VASP's structures and spins, with its own PAW files and its own energies of the elements. It then searched each for a lower electronic state, with the spin free and the atoms held. The structures, the band edges, any change in a larger supercell and any hydrogen-like estimate are taken from the first calculation, so those aren't checked. For a localised carrier only the closed shell at its structure was repeated, since its energy is taken from that.", "search_by_charge": {"+1": "It found no state more than 0.05 eV lower.", "−1": "It found no state more than 0.05 eV lower."}}}, "HSE06": {"method": {"name": "HSE06 supercell at one k-point, with the atoms relaxed from where r²SCAN left them after a search in PBEsol, and corrected for its size, with r²SCAN's changes of energy in a larger supercell of 128 atoms", "program": "Our DFT code, after the semilocal runs in VASP 6.6.1, with our own scripts for the search, the relaxations and the size correction", "known_error": "As it's run here, 19 levels of single donors were 0.10 eV from measured ones on average, or 32% of their mean depth. It gave no value for 1 more, which may be the harder ones. The tests of the method as it's run here weren't blind: the calculation, and our rules for which values count, were refined after results on those cases had been seen, though nothing was fitted to them. With an earlier build of VASP, no larger supercell and the atoms held, a blind test missed our pass mark on 20 donors, whose depths were 0.13 eV from measured ones on average (59% of the mean depth)."}, "values": {"host_band_gap_eV": 2.09, "stable_charges": [1, 0, -1], "transition_levels": [{"charges": "+1/0", "above_valence_band_eV": 1.39, "below_conduction_band_eV": 0.69}, {"charges": "0/-1", "above_valence_band_eV": 1.42, "below_conduction_band_eV": 0.67}], "capture_of_a_carrier": {"charge_before": 0, "captures": "hole", "zero_phonon_line_eV": 1.39, "relaxation_energy_eV": 0.5, "mean_phonon_energy_meV": 31, "huang_rhys_factor": 16.0, "classical_barrier_to_nonradiative_capture_eV": 0.39, "emission_peak_if_radiative_eV": 0.89, "emission_width_at_300_K_eV": 0.4}}}, "DD-RSH-CAM": {"method": {"name": "DD-RSH-CAM supercell at one k-point, with the atoms relaxed from where r²SCAN left them after a search in PBEsol, and corrected for its size, with r²SCAN's changes of energy in a larger supercell of 128 atoms", "program": "Our DFT code, after the semilocal runs in VASP 6.6.1, with our own scripts for the search, the relaxations and the size correction", "known_error": "As it's run here, 20 levels of single donors were 0.15 eV from measured ones on average, or 50% of their mean depth, and mostly too deep. The tests of the method as it's run here weren't blind: the calculation, and our rules for which values count, were refined after results on those cases had been seen, though nothing was fitted to them. With an earlier build of VASP, no larger supercell and the atoms held, a blind test missed our pass mark on 17 donors, whose depths were 0.19 eV from measured ones on average (79% of the mean depth)."}, "values": {"host_band_gap_eV": 2.23, "stable_charges": [1, 0, -1], "transition_levels": [{"charges": "+1/0", "above_valence_band_eV": 1.43, "below_conduction_band_eV": 0.81}, {"charges": "0/-1", "above_valence_band_eV": 1.47, "below_conduction_band_eV": 0.76}], "capture_of_a_carrier": {"charge_before": 0, "captures": "hole", "zero_phonon_line_eV": 1.43, "relaxation_energy_eV": 0.5, "mean_phonon_energy_meV": 31, "huang_rhys_factor": 15.8, "classical_barrier_to_nonradiative_capture_eV": 0.44, "emission_peak_if_radiative_eV": 0.93, "emission_width_at_300_K_eV": 0.4}}}}, "agreement": "The functionals HSE06 and DD-RSH-CAM agree that this defect can turn positive (a donor level) or negative (an acceptor level), and that it is stable at a charge of +1, 0 and −1. A level counts here however deep it is, and needn't dope the crystal. The defect has no settled list of charges in r²SCAN. Of the levels that can be compared, (+1/0) differs most: HSE06 and DD-RSH-CAM put it 67% and 64% of the way up their gaps, and differ by 3% of the gap. Levels that aren't settled in r²SCAN are left out of this comparison, and may differ more. These results aren't independent: the hybrids start from r²SCAN's structures and spins, or from each other's, and try no other charge, and r²SCAN takes HSE06's band edges.", "formation_energy_from_the_elements_in_mid_gap": {"about": "The guest comes from its element at 0 K, and any atom that it replaces returns to its own, so no compound limits their chemical potentials. The Fermi level is in the middle of HSE06's gap, and each method has its own lowest charge there. The elements have r²SCAN's structures and magnetic orders in each method, but for weak moments and moves worth under 0.05 eV, and any change that r²SCAN found in a larger supercell is added in each. Unless it's noted otherwise, the r²SCAN and rev-vdW-DF2 values are VASP's, shifted by our DFT code's difference from it on single points in r²SCAN. The HSE06 value comes from the same code and supercells as its levels, with no dispersion forces. The rev-vdW-DF2 value comes from single points in VASP on r²SCAN's structures and spins, at each charge within 0.5 eV of the lowest in r²SCAN. HSE06's and rev-vdW-DF2's formation energies haven't been checked against measurements.", "r²SCAN": {"no_value": "It isn't settled in this method."}, "HSE06": {"program": "our DFT code", "charge": 1, "energy_eV": -1.21, "by_charge_with_fermi_level_at_valence_band_top_eV": {"+1": -2.26, "0": -0.86, "−1": 0.55}}, "rev-vdW-DF2": {"no_value": "It isn't settled in this method."}}, "explaining_quantities": {"about": "These are for the first supercell, and the charges that came out stable, except those whose energy is only an estimate. Each functional relaxes from the last one's structure, and stops once it's predicted to gain under 8 meV more (16 in r²SCAN, after its first step), so distances may be a few hundredths of an Å off its own minimum, or still the last one's. One k-point can split bonds that should be equal, by as much as 6% for a soft centre in a narrow gap, and so a splitting of that size doesn't show a real distortion. A guest's move off its site may be false too. Orbitals are Kohn–Sham ones at the supercell's one k-point, which misses the band edges, and count from that functional's own valence-band top with no correction for the cell's charge, so they aren't transition levels. The nearest atoms needn't all be bonded.", "host_band_edges_on_r²SCAN's_structure_with_the_mean_potentials_aligned": {"r²SCAN": {"valence_band_top_eV": 0.0, "conduction_band_bottom_eV": 1.81}, "HSE06": {"valence_band_top_eV": -0.24, "conduction_band_bottom_eV": 1.85}}, "host_static_permittivity_in_r²SCAN_principal_values": [10.2, 10.2, 10.2], "r²SCAN": {"moments_and_shares": "within VASP's atomic spheres", "nearest_atoms_of_the_replaced_atom_Å": {"Al": [2.46, 2.46, 2.46, 2.46]}, "by_charge": {"+1": {"is_settled": false, "nearest_atoms_Å": {"Al": [1.95, 1.95, 1.95], "As": [3.52]}, "guest_off_its_site_Å": 0.57, "largest_move_of_a_host_atom_Å": 0.62, "the_cell's_moment_μB": 0, "highest_filled_orbital": {"eV": -0.09, "percent_on_the_guest": 1}, "lowest_empty_orbital": {"eV": 1.61, "percent_on_the_guest": 11}}, "0": {"is_settled": false, "nearest_atoms_Å": {"Al": [1.93, 1.93, 1.94, 3.26]}, "guest_off_its_site_Å": 0.64, "largest_move_of_a_host_atom_Å": 0.41, "percent_of_the_trapped_carrier_on_the_guest": 12}, "-1": {"is_settled": false, "nearest_atoms_Å": {"Al": [1.86, 1.86, 1.99, 3.12]}, "guest_off_its_site_Å": 0.83, "largest_move_of_a_host_atom_Å": 0.89, "the_cell's_moment_μB": 0, "highest_filled_orbital": {"eV": 0.49, "percent_on_the_guest": 14}, "lowest_empty_orbital": {"eV": 2.32, "percent_on_the_guest": 2}}}}, "HSE06": {"moments_and_shares": "Hirshfeld's and Voronoi's, in our DFT code", "nearest_atoms_of_the_replaced_atom_Å": {"Al": [2.46, 2.46, 2.46, 2.46]}, "by_charge": {"+1": {"nearest_atoms_Å": {"Al": [1.94, 1.95, 1.95], "As": [3.53]}, "guest_off_its_site_Å": 0.56, "largest_move_of_a_host_atom_Å": 0.67, "the_cell's_moment_μB": 0, "highest_filled_orbital": {"eV": -0.14, "percent_on_the_guest": 0}, "lowest_empty_orbital": {"eV": 2.01, "percent_on_the_guest": 9}}, "0": {"nearest_atoms_Å": {"Al": [1.93, 1.92, 1.93, 3.24]}, "guest_off_its_site_Å": 0.63, "largest_move_of_a_host_atom_Å": 0.42, "the_cell's_moment_μB": 1, "moment_on_the_guest_μB": 0.07, "highest_filled_orbital": {"eV": 0.98, "percent_on_the_guest": 10}, "lowest_empty_orbital": {"eV": 2.01, "percent_on_the_guest": 10}}, "-1": {"nearest_atoms_Å": {"Al": [1.85, 1.86, 1.99, 3.12]}, "guest_off_its_site_Å": 0.83, "largest_move_of_a_host_atom_Å": 0.91, "the_cell's_moment_μB": 0, "highest_filled_orbital": {"eV": 0.39, "percent_on_the_guest": 8}, "lowest_empty_orbital": {"eV": 2.62, "percent_on_the_guest": 2}}}}, "DD-RSH-CAM": {"moments_and_shares": "Hirshfeld's and Voronoi's, in our DFT code", "nearest_atoms_of_the_replaced_atom_Å": {"Al": [2.46, 2.46, 2.46, 2.46]}, "by_charge": {"+1": {"nearest_atoms_Å": {"Al": [1.94, 1.94, 1.94], "As": [3.53]}, "guest_off_its_site_Å": 0.56, "largest_move_of_a_host_atom_Å": 0.66, "the_cell's_moment_μB": 0, "highest_filled_orbital": {"eV": -0.14, "percent_on_the_guest": 0}, "lowest_empty_orbital": {"eV": 2.12, "percent_on_the_guest": 9}}, "0": {"nearest_atoms_Å": {"Al": [1.89, 1.89, 1.9, 3.25]}, "guest_off_its_site_Å": 0.64, "largest_move_of_a_host_atom_Å": 0.44, "the_cell's_moment_μB": 1, "moment_on_the_guest_μB": 0.07, "highest_filled_orbital": {"eV": 0.93, "percent_on_the_guest": 10}, "lowest_empty_orbital": {"eV": 2.11, "percent_on_the_guest": 10}}, "-1": {"nearest_atoms_Å": {"Al": [1.84, 1.84, 1.98, 3.11]}, "guest_off_its_site_Å": 0.83, "largest_move_of_a_host_atom_Å": 0.91, "the_cell's_moment_μB": 0, "highest_filled_orbital": {"eV": 0.38, "percent_on_the_guest": 7}, "lowest_empty_orbital": {"eV": 2.76, "percent_on_the_guest": 2}}}}}, "structure": {"host": {"relaxed_in": "r²SCAN", "relaxed_by": "our DFT code", "cell": {"a": 5.679}, "sites": [["Al", "4a", 0, 0, 0], ["As", "4c", 0.25, 0.25, 0.25]], "starting_structure": "a measured one from the Crystallography Open Database"}, "defect_in_r²SCAN": {"supercell_vectors_Å": [[-8.518, 0.0, 8.518], [0.0, 8.518, 8.518], [-8.518, 8.518, 0.0]], "the_16_nearest_atoms_from_the_guest_by_charge_Å": {"+1, not settled": [["Al", -0.95, -0.95, -1.4], ["Al", 1.41, -0.95, 0.95], ["Al", -0.95, 1.41, 0.95], ["As", 0.26, -2.48, 2.49], ["As", -2.49, -2.49, -0.26], ["As", -2.5, 0.28, 2.49], ["Al", 2.1, 2.12, -2.1], ["As", 3.06, -2.42, -0.31], ["As", 0.31, -2.42, -3.06], ["As", 3.06, 0.31, 2.42], ["As", -2.43, 0.31, -3.06], ["As", 0.31, 3.06, 2.42], ["As", -2.43, 3.06, -0.31], ["Al", -1.13, -1.12, 3.98], ["Al", -1.13, -3.99, 1.12], ["Al", -3.99, -1.12, 1.13]], "0, not settled": [["Al", 1.45, -0.9, 0.9], ["Al", -0.91, -0.89, -1.45], ["Al", -0.9, 1.47, 0.89], ["Al", 1.86, 1.91, -1.87], ["As", 0.32, -2.44, 2.46], ["As", -2.46, -2.44, -0.32], ["As", -2.45, 0.35, 2.45], ["As", 3.1, -2.37, -0.35], ["As", 0.34, -2.37, -3.11], ["As", 3.09, 0.36, 2.39], ["As", -2.4, 0.36, -3.1], ["As", 0.33, 3.13, 2.39], ["As", -2.4, 3.13, -0.34], ["Al", -1.1, -3.92, 1.09], ["Al", -1.09, -1.07, 3.93], ["Al", -3.94, -1.07, 1.09]], "-1, not settled": [["Al", -0.96, -0.75, -1.4], ["Al", 1.4, -0.75, 0.97], ["Al", -0.53, 1.84, 0.53], ["Al", 1.47, 2.33, -1.46], ["As", -2.55, -2.18, -0.24], ["As", 0.25, -2.18, 2.56], ["As", -2.38, 0.78, 2.38], ["As", 0.3, -2.12, -3.07], ["As", 3.07, -2.12, -0.29], ["As", 3.0, 0.65, 2.43], ["As", -2.43, 0.65, -3.0], ["Al", -1.17, -3.64, 1.17], ["Al", -1.17, -0.69, 3.93], ["Al", -3.93, -0.69, 1.17], ["As", -2.43, 3.49, -0.29], ["As", 0.29, 3.5, 2.43]]}}}, "notes": {"on all the methods": ["Charges from +1 to −1 were calculated, in a supercell of 54 atoms whose images lie 12.0 Å apart. There, at one mean-value k-point, away from Γ, VASP relaxed 35 defect structures with PBEsol, and then, with r²SCAN, the best at each charge that the defect held. A relaxation stops, often at its first step in the second functional, once it is predicted to gain under 4 meV more in the first or 8 meV in the second (16 after its first step), and that gain is counted. One that runs out of steps may have up to 50 meV left. The size correction (after Kumagai and Oba) uses a static permittivity of 10.3. Of the structures in PBEsol, 20 began from random distortions, at charges of +1, 0 and −1. Where PBEsol left other forms near the best there, the lowest few were relaxed in r²SCAN too. Last, four in PBEsol began from the best structure of a nearby charge. That stage found no clearly lower state that is counted.", "Only the nearest neighbours are listed, so longer bonds may be left out.", "Every value leaves out spin–orbit coupling, which in r²SCAN narrows the host's gap by 0.09 eV (5%).", "The host was relaxed with its symmetry kept. On a coarser k-mesh that both codes took, VASP's gap with the supercell's PAW files differs from our DFT code's in HSE06 by +0.011 eV (+0.5%), and in DD-RSH-CAM by +0.055 eV (+2.5%). The conduction-band bottom is set by our DFT code's gap, so depths below it from VASP's cells would change by as much against VASP's own.", "DD-RSH-CAM's share of exact exchange comes from the electronic permittivity in r²SCAN, and wasn't made self-consistent. Fitted to the screening in the random-phase approximation on r²SCAN's bands, its inverse range is 1.19 Å⁻¹.", "The search can still miss a lower structure. In 91 settled defects of a random sample, twelve further random starting structures at each charge that they held lowered the least energy at some Fermi level by over 0.1 eV in 11, in r²SCAN's first supercell. The median of those falls was 0.4 eV (17% of the gap), and the largest 1.9 eV. Counting unstable charges too, 27 of 424 states fell by over 0.1 eV. This record's values include no such further random structures.", "To scale any error here, 0.1 eV is 4.8% of this crystal's gap in HSE06. The tests and other runs of ours that the methods' notes cite mostly used earlier builds of the programs."], "on r²SCAN": ["Aligned by the mean electrostatic potential, HSE06's valence-band top lies 0.24 eV below r²SCAN's, and its conduction-band bottom 0.05 eV above r²SCAN's, whose gap is 1.81 eV with the supercell's settings. Unless it is said below, a deep level stays put while those edges move, so its depth changes by that edge's shift.", "With r²SCAN, VASP also relaxed the states that are stable or nearly so in a larger supercell, of 128 atoms whose images lie 16.1 Å apart, and corrected them likewise. That changed their energies by −0.09 eV at +1, −0.09 eV at 0, −0.08 eV at 0 with the electron trapped and −0.15 eV at −1. The results include those changes, while the structures and the relaxation that follows a capture are the first cell's. Any other charge takes the change of the nearest one that was repeated without a trapped carrier. Counting from the valence-band top, the first cell alone gave (+1/0) at 1.23 eV; (0/−1) unsettled at 1.69 eV. Not all of that is settled.", "The charges' crossing (+1/−1) lies 1.43 eV above the valence-band top.", "At a charge of +1, it has 3 Al at 1.95 Å, where As had 4 Al at 2.46 Å (of which 1 Al is now 3.65 Å away), and lies 0.6 Å off the site. At a charge of −1, it has 3 Al at 1.86 to 1.99 Å, where As had 4 Al at 2.46 Å (of which 1 Al is now 3.12 Å away), and lies 0.8 Å off the site, and one Al atom has moved 0.9 Å towards the defect's site. At a charge of 0 the defect has the localised electron. 26% of its orbital is on one Al, with 12% on one O and 21% in all on three As nearby. The Al's 3 bonds to As, of 2.40 Å, lengthen by 0.06 Å. The Al moves 0.46 Å relative to those neighbours.", "The following capture's numbers are only for information, and aren't settled, since the energy of one of its two charges isn't. At a charge of 0 the defect can capture a hole from the valence-band top, which frees 1.24 eV. The atoms then move, by 2.6 amu^½ Å in mass-weighted distance, and give 0.46 eV to phonons, so the emission peaks at 0.78 eV. Of that relaxation, 0.06 eV is the correction for the cell's size, mostly for the ions' polarisation beyond it. The motion and its forces are only those within the cell. By the forces that set off that motion, the phonons' mean energy is 31 meV, and so the Huang–Rhys factor is 15. That makes the band 0.28 eV wide at half its height in the cold, and 0.38 eV at 300 K. The two states' parabolas cross 0.33 eV up, which is the classical barrier to capture without light. Any error in HSE06's gap passes into these energies.", "At a charge of 0 the electron is loosely trapped. In our tests such ones came out up to 1.1 eV deeper than in HSE06, so that charge's energy and levels aren't settled. That charge may be the lowest in mid-gap, so the energy there isn't settled.", "These numbers aren't settled, and are only for information. The charges that came out stable are +1, 0 and −1. With the Fermi level at the valence-band top, the formation energy came out at 3.04 eV at a charge of 0. A localised carrier's energy is from an orbital of the distorted cell without it, and moves with its band edge from r²SCAN to HSE06. Counted from the valence-band top, the runs put the level (+1/0) at 1.24 eV and the level (0/−1) at 1.61 eV. In mid-gap the formation energy came out at 2.85 eV.", "O₂ is taken as no richer than at 1000 K and 1 bar, and all else is at 0 K.", "The chemical potentials rest on energies at 0 K in r²SCAN, by our DFT code, of the elements, the host and any competing phases, each relaxed within its symmetry and searched for lower magnetic states in small cells. Those phases were picked from lists of known and predicted crystals by earlier calculations and learned potentials' estimates, so one may have been missed. Unmeasured cells that seem to be only the host with a little of the guest weren't counted."], "on HSE06": ["Our DFT code then relaxed the perfect cell and four of the defect's structures in HSE06, on the same lattice. The perfect cell's atoms hardly moved. The valence-band top is the perfect cell's highest level, moved by HSE06's step from its k-point to the true top, and the gap of 2.1 eV is HSE06's by our DFT code.", "At each structure's end our DFT code searched for a lower electronic state, with the net spin free. The atoms were held in that search, so it can miss a state that is lower only once they have moved. For the states that count it found none more than 0.03 eV lower.", "With r²SCAN, VASP also relaxed the states that are stable or nearly so in a larger supercell, of 128 atoms whose images lie 16.1 Å apart, and corrected them likewise. That changed their energies by −0.09 eV at +1, −0.08 eV at 0 and −0.15 eV at −1. HSE06 wasn't run in that cell, and its energies at those charges are given the same changes. Any other charge takes the change of the nearest one that was repeated without a trapped carrier. Where its own electron is spread and not trapped, that state takes the change of the one without it.", "As the Fermi level rises through the gap, the defect's charge goes from +1 to 0, then −1. (+1/0) lies 1.39 eV above the valence-band top and 0.69 eV below the conduction-band bottom. (0/−1) lies 1.42 eV above the valence-band top and 0.67 eV below the conduction-band bottom.", "Counting from the valence-band top, the study from r²SCAN's energies, in the same gap, has (+1/0) at 1.24 eV; (0/−1) unsettled at 1.61 eV. That study's energy at a charge of 0 isn't plain r²SCAN's, whose self-interaction tends to spread a carrier. The trapped electron's energy is taken from its orbital, as calculated in the same structure without that carrier. Not all of that study's levels are settled.", "At a charge of +1, it has 3 Al at 1.95 Å, where As had 4 Al at 2.46 Å (of which 1 Al is now 3.69 Å away), and lies 0.6 Å off the site. At a charge of 0, with one unpaired electron and 35% of the atoms' spin on one Al, it has 3 Al at 1.93 Å, where As had 4 Al at 2.46 Å (of which 1 Al is now 3.24 Å away), and lies 0.6 Å off the site. At a charge of −1, it has 3 Al at 1.85 to 1.99 Å, where As had 4 Al at 2.46 Å (of which 1 Al is now 3.12 Å away), and lies 0.8 Å off the site, and one Al atom has moved 0.9 Å towards the defect's site.", "The defect's own relaxation in HSE06 gained 0.00 eV at +1, 0.01 eV at 0 and 0.02 eV at −1. With self-interaction taken out, the study in r²SCAN traps an electron 0.85 eV from the conduction-band bottom, at a charge of 0. Methods can differ by half an eV or more on such a carrier, even on one structure.", "At a charge of 0 the defect can capture a hole from the valence-band top, which frees 1.39 eV. The atoms then move, by 2.9 amu^½ Å in mass-weighted distance, and give 0.50 eV to phonons, so the emission peaks at 0.89 eV. Of that relaxation, 0.06 eV is the correction for the cell's size, mostly for the ions' polarisation beyond it. The motion and its forces are only those within the cell. By the forces that set off that motion, the phonons' mean energy is 31 meV, and so the Huang–Rhys factor is 16. That makes the band 0.30 eV wide at half its height in the cold, and 0.40 eV at 300 K. The two states' parabolas cross 0.39 eV up, which is the classical barrier to capture without light. Any error in HSE06's gap passes into these energies. Stiff modes rule the phonons' mean energy, so the Huang–Rhys factor is a lower bound. This hybrid's light, as it's calculated here, wasn't checked against measurement.", "The charge 0 is stable by only 0.02 eV, which is within this method's error, so it may not be stable at all."], "on DD-RSH-CAM": ["Our DFT code then relaxed the perfect cell and four of the defect's structures in DD-RSH-CAM, on the same lattice. The perfect cell's atoms hardly moved. The valence-band top is the perfect cell's highest level, moved by DD-RSH-CAM's step from its k-point to the true top, and the gap of 2.2 eV is DD-RSH-CAM's by our DFT code. DD-RSH-CAM's share of exact exchange falls from 100% at short range to 12% at long range, which is the inverse of the crystal's electronic permittivity, and is half way between at 0.4 Å.", "At each structure's end our DFT code searched for a lower electronic state, with the net spin free. The atoms were held in that search, so it can miss a state that is lower only once they have moved. For the states that count it found none more than 0.03 eV lower.", "With r²SCAN, VASP also relaxed the states that are stable or nearly so in a larger supercell, of 128 atoms whose images lie 16.1 Å apart, and corrected them likewise. That changed their energies by −0.09 eV at +1, −0.08 eV at 0 and −0.15 eV at −1. DD-RSH-CAM wasn't run in that cell, and its energies at those charges are given the same changes. Any other charge takes the change of the nearest one that was repeated without a trapped carrier. Where its own electron is spread and not trapped, that state takes the change of the one without it.", "As the Fermi level rises through the gap, the defect's charge goes from +1 to 0, then −1. (+1/0) lies 1.43 eV above the valence-band top and 0.81 eV below the conduction-band bottom. (0/−1) lies 1.47 eV above the valence-band top and 0.76 eV below the conduction-band bottom.", "Counting from the valence-band top, the study from r²SCAN's energies, in HSE06's gap of 2.1 eV, has (+1/0) at 1.24 eV; (0/−1) unsettled at 1.61 eV. That puts (+1/0) 0.85 eV below HSE06's conduction-band bottom. That study's energy at a charge of 0 isn't plain r²SCAN's, whose self-interaction tends to spread a carrier. The trapped electron's energy is taken from its orbital, as calculated in the same structure without that carrier. Not all of that study's levels are settled.", "At a charge of +1, it has 3 Al at 1.94 Å, where As had 4 Al at 2.46 Å (of which 1 Al is now 3.68 Å away), and lies 0.6 Å off the site. At a charge of 0, with one unpaired electron and 35% of the atoms' spin on one Al, it has 3 Al at 1.90 Å, where As had 4 Al at 2.46 Å (of which 1 Al is now 3.25 Å away), and lies 0.6 Å off the site. At a charge of −1, it has 3 Al at 1.84 to 1.98 Å, where As had 4 Al at 2.46 Å (of which 1 Al is now 3.11 Å away), and lies 0.8 Å off the site, and one Al atom has moved 0.9 Å towards the defect's site.", "The defect's own relaxation in DD-RSH-CAM gained 0.02 eV at +1, 0.03 eV at 0 and 0.04 eV at −1. With self-interaction taken out, the study in r²SCAN traps an electron 0.85 eV from the conduction-band bottom, at a charge of 0. Methods can differ by half an eV or more on such a carrier, even on one structure.", "At a charge of 0 the defect can capture a hole from the valence-band top, which frees 1.43 eV. The atoms then move, by 2.9 amu^½ Å in mass-weighted distance, and give 0.50 eV to phonons, so the emission peaks at 0.93 eV. Of that relaxation, 0.05 eV is the correction for the cell's size, mostly for the ions' polarisation beyond it. The motion and its forces are only those within the cell. By the forces that set off that motion, the phonons' mean energy is 31 meV, and so the Huang–Rhys factor is 16. That makes the band 0.29 eV wide at half its height in the cold, and 0.40 eV at 300 K. The two states' parabolas cross 0.44 eV up, which is the classical barrier to capture without light. Any error in DD-RSH-CAM's gap passes into these energies. Stiff modes rule the phonons' mean energy, so the Huang–Rhys factor is a lower bound. This hybrid's light, as it's calculated here, wasn't checked against measurement.", "The charge 0 is stable by only 0.02 eV, which is within this method's error, so it may not be stable at all."]}, "run_times": ["HSE06 single point, with a search for lower states, in our DFT code, 2 runs (54 atoms): 273 to 406 s each on 8 vCPUs (Intel Xeon).", "HSE06 relaxation, with a search for lower states, in our DFT code, 5 runs (54 atoms): 158 to 1,088 s each on 8 vCPUs (AMD EPYC, Intel Xeon).", "HSE06 band edges of the host in our DFT code (2 atoms): 30 s on 16 vCPUs (Intel Xeon).", "DD-RSH-CAM single point, with a search for lower states, in our DFT code, 2 runs (54 atoms): 209 to 448 s each on 8 vCPUs (AMD EPYC, Intel Xeon).", "DD-RSH-CAM relaxation, with a search for lower states, in our DFT code, 5 runs (54 atoms): 202 to 1,710 s each on 8 vCPUs (AMD EPYC, Intel Xeon).", "DD-RSH-CAM band edges of the host in our DFT code (2 atoms): 32 s on 16 vCPUs (Intel Xeon).", "HSE06 single point of a reference in our DFT code, 2 runs (2 atoms): 10 to 57 s each on 8 vCPUs (AMD EPYC).", "r²SCAN single point, with a search for lower states, in our DFT code, 4 runs (54 atoms): 51 to 96 s each on 8 vCPUs (AMD EPYC, Intel Xeon).", "r²SCAN single point of a reference in our DFT code, 2 runs (2 atoms): 6 to 9 s each on 8 vCPUs (AMD EPYC)."]}